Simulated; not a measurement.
{"formula": "LiYOTe", "space_group": "P4/nmm", "property": "relaxed structure and formation energy", "method": {"name": "r²SCAN", "program": "dft", "known_error": "On compounds other than oxides and halides in our tests, it missed measured formation enthalpies by 0.06 eV per atom and volumes by 1.6% on average. Its competing phases and elements may have used any of our builds. Put on one zero, their energies agreed within 0.13 meV per atom in nine of ten, but about one magnetic run in fifty ended in another state."}, "notes": ["A learned potential took the relaxation's first steps, and DFT finished it. No distortion of lower symmetry was looked for, except any that an order of spins or orbitals brings, so the crystal may be unstable against one.", "The values with spin–orbit coupling rest on a further run, with no atom moved. All the others leave it out.", "The hull is built from a list of measured and predicted phases of these elements, in the same method. Most of those were relaxed by a learned potential and then loosely by DFT, which in a few left the potential's cell as it was.", "In our tests the cohesive energies of 22 transition metals missed by 0.4 eV per atom on average, and a compound carries its elements' errors in proportion.", "Our list of phases has no other structure of this formula, so none was compared.", "The gap in r²SCAN is typically 20 to 30% too narrow, by our tests.", "With spin–orbit coupling a gap in r²SCAN is usually too narrow, so it needn't be nearer the real one than the gap without."], "structure": {"origin_choice": 2, "cell": {"a": 4.038, "c": 9.525}, "sites": [["Li", "2a", 0.75, 0.25, 0], ["Y", "2c", 0.25, 0.25, 0.391], ["O", "2b", 0.75, 0.25, 0.5], ["Te", "2c", 0.25, 0.25, 0.8092]], "relaxed_in": "r²SCAN", "before_relaxation": {"source": "a calculated one from the Open Quantum Materials Database", "space_group": "P4/nmm", "origin_choice": 2, "cell": {"a": 4.051, "c": 9.363}, "sites": [["Li", "2a", 0.75, 0.25, 0], ["Y", "2c", 0.25, 0.25, 0.3881], ["O", "2b", 0.75, 0.25, 0.5], ["Te", "2c", 0.25, 0.25, 0.8101]]}}, "values": {"formation_energy_eV_per_atom": -2.438, "energy_above_hull_meV_per_atom": 45, "cohesive_energy_eV_per_atom": 5.14, "band_gap_eV": 2.07, "gap_is_direct": false, "least_direct_gap_eV": 2.79, "density_g_per_cm3": 5.12, "volume_Å3_per_atom": 19.42, "magnetic_order": "none", "formation_energy_with_spin_orbit_eV_per_atom": -2.433, "band_gap_with_spin_orbit_eV": 1.96, "least_direct_gap_with_spin_orbit_eV": 2.53, "dimensions_of_bonding": 3, "is_polar": false, "nearest_neighbours_Å": {"Y–O": 2.27, "Li–Te": 2.72}, "neighbours": {"Li": "4 Te at 2.72 Å [LiTe₄ tetrahedron, angles 96 to 117°]", "Y": "4 O at 2.27 Å and 4 Te at 3.43 Å [YO₄Te₄ square antiprism; 1 more Te at 3.98 Å]", "O": "4 Y at 2.27 Å", "Te": "4 Li at 2.72 Å and 4 Y at 3.43 Å"}, "shortest_distances_of_other_pairs_Å": {"Li–Li": 2.86, "Y–Y": 3.53}, "lowest_mixture_of_other_formulas": [{"formula": "Y2O2Te", "space_group": "I4/mmm", "share_of_atoms": 0.625, "formation_energy_eV_per_atom": -3.255, "structure_is_from": "the Materials Project"}, {"formula": "Li2Te", "space_group": "Fm-3m", "share_of_atoms": 0.375, "formation_energy_eV_per_atom": -1.196, "structure_is_from": "the Materials Project"}], "energy_above_that_mixture_meV_per_atom": 45}, "notes_on_the_results": {"notes": ["Through its 4 Te, Li shares edges with 4 Li and 4 Y, and corners with 4 Li (Li–Te–Li 96°) and 8 Y. Through its 4 O and 4 Te, Y shares faces with 4 Y, edges with 4 Li and 4 Y, and corners with 8 Li and 4 Y.", "The formation energy is relative to bcc Li, hcp Y (ferromagnetic in r²SCAN, unlike the real metal; the moments lower that metal by about 40 meV per Y atom), O₂ molecules and trigonal Te.", "No moments survive from a start with parallel spins.", "The band gap is indirect, from a point near k = (0.35, 0, 0) to M. The least direct gap lies at Γ. Here k is in the reciprocal axes of the conventional cell."]}, "run_times": {"relaxation_and_ground_state": ["The learned potential PET-MAD, first guess at the structure, which DFT may not use (8 atoms): 10 s on 4 vCPUs (Intel Xeon).", "r²SCAN single point, 3 runs (8 atoms): from 7 s (36 k-points) to 8 s (256 k-points) on 4 vCPUs (Intel Xeon), summing to 23 s.", "r²SCAN relaxation (8 atoms, 64 k-points, 6 steps): 15 s on 4 vCPUs (Intel Xeon).", "r²SCAN single point with band energies, 3 runs (8 atoms, 64 k-points): from 7 s (bands at 7 k-points) to 12 s (bands at 56 k-points) on 4 vCPUs (Intel Xeon), summing to 28 s.", "r²SCAN+SOC single point with band energies (8 atoms, 36 k-points, bands at 12 k-points): 14 s on 4 vCPUs (Intel Xeon).", "r²SCAN+SOC single point with band energies (8 atoms, 36 k-points, with a search for the band edges over many further k-points): 9 s on 16 vCPUs (Intel Xeon).", "Together these used 8.4 vCPU-minutes."]}}